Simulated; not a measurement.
{"formula": "Hf5VSi4", "space_group": "P4/m", "property": "orbital make-up of the electronic states", "method": {"name": "r²SCAN, with Löwdin's projections of the states", "program": "our DFT code", "known_error": "In our tests on 61 crystals, our DFT code and VASP agreed within 0.05 eV on a centre and 1 point on a share nine times in ten, but another choice of orbitals often changes a share by 10 to 60% of itself, and typically moves a centre by 0.1 eV, or by 0.3 for an early metal's d and 0.7 for a metal's p."}, "notes": ["Our DFT code projects the states on free atoms' orbitals, made orthogonal by Löwdin's method, and our own script averages over energy, so counts and shares are approximate.", "A shell's centre is the mean energy of the middle 80% of its filled states, over all its element's atoms, and its marks are the means around their 10% and 90% points. Its count includes its share of the bonds, so a formally empty shell has one too.", "Energies are from the Fermi level, and states are counted down to −17 eV. A shell may have gaps between its marks, so its centre is a mean and needn't be a level. Weight in a distant band can pull a mark far out, and the centre too.", "Densities of states are of both spins, and are converged to about 5%, except beside narrow peaks and in dips. Those at the Fermi level are averaged over about 0.1 eV, so beside a steep edge they take in its tail.", "The rest of the states lies in shells that aren't named, such as most elements' outer s, or in no orbital, as between the atoms. Most metals' empty p shells aren't projected on, so their neighbours' counts and shares take in part of that weight.", "These states are calculated without spin–orbit coupling, which would split Hf 5d.", "The remaining notes are on the crystal's structure and ground state.", "r²SCAN can give a metal moments that are too large, or that the real one lacks, and can choose the wrong order."], "structure": {"cell": {"a": 6.828, "c": 3.704}, "sites": [["Hf", "1a", 0, 0, 0], ["Hf", "4k", 0.1783, 0.3305, 0.5], ["V", "1c", 0.5, 0.5, 0], ["Si", "4j", 0.1282, 0.6232, 0]], "relaxed_in": "r²SCAN", "starting_structure": "a calculated one, made by putting other elements into a structure from the Materials Project or the Crystallography Open Database and relaxing it with the learned potential PET-OMat"}, "values": {"filled_shells": {"Hf 5d": {"electrons_per_atom": 3.2, "centre_eV": -2.24, "lower_mark_eV": -6.5, "upper_mark_eV": -0.4}, "V 3d": {"electrons_per_atom": 3.8, "centre_eV": -1.48, "lower_mark_eV": -3.5, "upper_mark_eV": -0.4}, "Si 3p": {"electrons_per_atom": 3.0, "centre_eV": -3.44, "lower_mark_eV": -6.6, "upper_mark_eV": -1.4}}, "states_at_the_fermi_level_per_eV_per_atom": 0.39, "mean_states_per_eV_per_atom_in_ranges_from_the_fermi_level": {"−1.5 to 0 eV": 0.69, "−0.3 to 0 eV": 0.55, "0 to 0.3 eV": 0.38, "0 to 1.5 eV": 0.48}, "shares_at_the_fermi_level_percent": {"Hf 5d": 64, "V 3d": 21, "Si 3p": 7, "the rest": 8}, "states_at_the_fermi_level_per_eV_per_atom_of_its_element": {"Hf 5d": 0.5, "V 3d": 0.8, "Si 3p": 0.063}}, "ground_state": {"method": "r²SCAN", "program": "our DFT code", "energy_above_hull_meV_per_atom": 30, "magnetic_order": "antiferromagnetic"}, "notes_on_the_results": {"notes": ["Within 1.5 eV of the Fermi level the density of states, per eV and atom and averaged over about 0.1 eV, is highest (0.90) at −0.35 eV. Within 1.5 eV of the Fermi level it is lowest (0.29) at +0.60 eV."]}, "run_times": {"this_property": ["Our DFT code, r²SCAN single point with density of states (20 atoms, 6×6×6 k-mesh, 11×11×11 k-mesh for the density of states, spin-polarised): 1.8 min on 16 vCPUs (AMD EPYC)."]}}